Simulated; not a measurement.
{"formula": "KMg(NH)(NH2)", "space_group": "Pnma", "property": "spin–orbit splittings at the band edges", "method": {"name": "r²SCAN with spin–orbit coupling", "program": "dft", "known_error": "In our tests on 11 semiconductors with no atom heavier than tellurium, r²SCAN's split-off energies were typically 5% under the measured ones (in Carrier and Wei, arXiv:cond-mat/0403409), while its gaps are usually too narrow, and its spin splittings have had only one test against measurement (Sakano et al., arXiv:1205.3005)."}, "notes": ["The bands, and so the gap, were made self-consistent with spin–orbit coupling, with no atom moved.", "The crystal has an inversion, which with time reversal keeps every level twofold, so no band's spins are split.", "The remaining notes are on the crystal's structure and ground state.", "The gap in r²SCAN is typically 20 to 30% too narrow, by our tests."], "values": {"r²SCAN_gap_without_the_coupling_eV": 2.34, "r²SCAN_gap_with_the_coupling_eV": 2.34, "valence_top_at": "Γ", "conduction_bottom_at": "Γ", "valence_spin_splitting_meV": 0, "valence_spin_splitting_coefficient_α_eV_Å": 0, "conduction_spin_splitting_meV": 0, "conduction_spin_splitting_coefficient_α_eV_Å": 0}, "structure": {"cell": {"a": 9.435, "b": 3.649, "c": 9.783}, "sites": [["K", "4c", 0.2369, 0.25, 0.171], ["Mg", "4c", 0.4619, 0.25, 0.8959], ["N", "4c", 0.007, 0.25, 0.8108], ["N", "4c", 0.1245, 0.25, 0.4584], ["H", "4c", 0.2327, 0.25, 0.4597], ["H", "8d", 0.0431, 0.0328, 0.8659]], "relaxed_in": "r²SCAN", "starting_structure": "a calculated one from the Open Quantum Materials Database"}, "ground_state": {"method": "r²SCAN", "program": "dft", "energy_above_hull_meV_per_atom": 0, "magnetic_order": "none"}, "notes_on_the_results": {"notes": ["Without the coupling, neither edge is a threefold level that lies clear of the other bands, so no split-off energy is given.", "The remaining notes are on the crystal's structure and ground state.", "The crystal's relaxation began in space group P2_12_12_1 with 28 atoms in the primitive cell, and ended within 0.03 Å of the higher symmetry of space group Pnma."]}, "run_times": {"this_property": ["r²SCAN+SOC single point with band energies (28 atoms, 32 k-points, with a search for the band edges over many further k-points): 21 s on 16 vCPUs (Intel Xeon)."]}}